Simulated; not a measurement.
{"formula": "SrLaPt10", "space_group": "Pmmm", "property": "relaxed structure and formation energy", "method": {"name": "r²SCAN", "program": "our DFT code", "known_error": "On alloys and other crystals with few anions or none in our tests, it missed measured formation enthalpies by 0.05 eV per atom and volumes by 1.5% on average. Its competing phases and elements may have used any of our builds. Put on one zero, their energies agreed within 0.13 meV per atom in nine of ten, but about one magnetic run in fifty ended in another state."}, "notes": ["A learned potential took the relaxation's first steps, and DFT finished it. No distortion of lower symmetry was looked for, except any that an order of spins or orbitals brings, so the crystal may be unstable against one.", "The values with spin–orbit coupling rest on a further run, with no atom moved. All the others leave it out. In our tests on six compounds, our DFT code and VASP differed by 0.01 eV per atom on average in the coupling's effect on the formation energy.", "The hull is built from a list of measured and predicted phases of these elements, in the same method. Most of those were relaxed by a learned potential and then loosely by DFT, which in a few left the potential's cell as it was.", "In our tests the cohesive energies of 22 transition metals missed by 0.4 eV per atom on average, and a compound carries its elements' errors in proportion.", "The states at the Fermi level are averaged over about 0.1 eV.", "A label such as Pt1 counts that element's sites, in the structure's order.", "The formation energy is relative to fcc Sr (ferromagnetic in r²SCAN, unlike the real metal; the moments lower that metal by about 8 meV per Sr atom), double hcp La and fcc Pt.", "Our list of phases has no other structure of this formula, so none was compared."], "values": {"formation_energy_eV_per_atom": -0.719, "energy_above_hull_meV_per_atom": 0, "cohesive_energy_eV_per_atom": 5.93, "band_gap_eV": 0.0, "states_at_fermi_level_per_eV_per_atom": 0.64, "unenhanced_sommerfeld_coefficient_mJ_per_K2_per_mol_of_atoms": 1.52, "density_g_per_cm3": 16.13, "volume_Å3_per_atom": 18.69, "magnetic_order": "none", "formation_energy_with_spin_orbit_eV_per_atom": -0.691, "band_gap_with_spin_orbit_eV": 0.0, "states_at_fermi_level_with_spin_orbit_per_eV_per_atom": 0.64, "dimensions_of_bonding": 3, "is_polar": false, "nearest_neighbours_Å": {"Pt–Pt": 2.69, "La–Pt": 3.12, "Sr–Pt": 3.15}, "neighbours": {"Sr": "18 Pt (6 at 3.15, 4 at 3.49 and 8 at 3.50 Å)", "La": "18 Pt at 3.12 to 3.49 Å", "Pt1": "8 Pt (4 at 2.69 and 4 at 2.71 Å) and 4 La at 3.49 Å [icosahedron]", "Pt2": "8 Pt (4 at 2.70 and 4 at 2.73 Å) and 4 Sr at 3.49 Å [icosahedron]", "Pt3": "9 Pt (6 at 2.69 to 2.70 and 3 at 3.11 to 3.14 Å), 2 La at 3.13 Å and 1 Sr at 3.15 Å", "Pt4": "9 Pt (6 at 2.69 to 2.70 and 3 at 3.14 to 3.17 Å), 1 La at 3.12 Å and 2 Sr at 3.15 Å", "Pt5": "8 Pt at 2.69 to 2.74 Å, 2 La at 3.48 Å and 2 Sr at 3.50 Å [icosahedron]"}, "lowest_mixture_of_other_formulas": [{"formula": "LaPt5", "space_group": "P6/mmm", "share_of_atoms": 0.5, "formation_energy_eV_per_atom": -0.83, "structure_is_from": "the Materials Project"}, {"formula": "SrPt5", "space_group": "P6/mmm", "share_of_atoms": 0.5, "formation_energy_eV_per_atom": -0.601, "structure_is_from": "the Materials Project"}], "energy_above_that_mixture_meV_per_atom": -3}, "structure": {"cell": {"a": 4.377, "b": 5.441, "c": 9.415}, "sites": [["Sr", "1a", 0, 0, 0], ["La", "1g", 0, 0.5, 0.5], ["Pt", "1d", 0.5, 0, 0.5], ["Pt", "1f", 0.5, 0.5, 0], ["Pt", "2q", 0, 0, 0.3347], ["Pt", "2r", 0, 0.5, 0.1683], ["Pt", "4v", 0.5, 0.2514, 0.2519]], "relaxed_in": "r²SCAN", "before_relaxation": {"source": "a calculated one from the Alexandria database", "space_group": "Pmmm", "cell": {"a": 4.409, "b": 5.493, "c": 9.465}, "sites": [["Sr", "1a", 0, 0, 0], ["La", "1g", 0, 0.5, 0.5], ["Pt", "1d", 0.5, 0, 0.5], ["Pt", "1f", 0.5, 0.5, 0], ["Pt", "2q", 0, 0, 0.3348], ["Pt", "2r", 0, 0.5, 0.1687], ["Pt", "4v", 0.5, 0.2516, 0.2524]]}}, "notes_on_the_results": {"notes": ["The relaxed crystal is itself among the listed phases, one from Alexandria.", "No lower state came from starting with parallel spins."]}, "run_times": {"relaxation_and_ground_state": ["The learned potential PET-MAD, first guess at the structure, which DFT may not use (12 atoms): 9 s on 4 vCPUs (AMD EPYC).", "Our DFT code, r²SCAN single point, 5 runs (12 atoms): from 11 s (144 k-points, light settings) to 30 s (144 k-points, spin-polarised, light settings) on 4 vCPUs (AMD EPYC), summing to 1.7 min.", "Our DFT code, r²SCAN relaxation, 2 runs (12 atoms, 4 steps): 11 s (180 k-points) and 18 s (392 k-points) on 16 vCPUs (AMD EPYC).", "Our DFT code, r²SCAN single point with band energies (12 atoms, 210 k-points, bands at 192 k-points): 14 s on 16 vCPUs (AMD EPYC).", "Our DFT code, r²SCAN single point with density of states (12 atoms, 108 k-points, 864-point k-mesh for the density of states): 15 s on 16 vCPUs (AMD EPYC).", "Our DFT code, r²SCAN+SOC single point with density of states (12 atoms, 108 k-points, 864-point k-mesh for the density of states): 57 s on 16 vCPUs (AMD EPYC).", "Together these used 38 vCPU-minutes."]}}